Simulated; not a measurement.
{"formula": "Y3IrAu2Zn3", "space_group": "P-62m", "property": "optical response and colour of a metal", "method": {"name": "r²SCAN", "program": "dft", "known_error": "In our tests on 21 metals, its reflectance near 633 nm missed the measured one by 4 percentage points in the median, but by 19 to 28 in copper, TiN and AuAl₂, and in an earlier test by 38 in VN."}, "notes": ["The spectrum is that of independent particles, without local fields or spin–orbit coupling. The free electrons' damping isn't calculated, but taken as 0.1 eV. The transitions between bands are smeared by 0.1 eV, and their lifetimes, which would smooth peaks and dips, are left out.", "A reflectance is a flat surface's at normal incidence, and the colour is that of its mirror reflection in daylight. They and ε are means over polarisations. The film is free-standing and has that mean ε, and the sunlight is AM1.5G. The sphere is far smaller than the wavelength, and a value for a range is a mean over photon energy.", "r²SCAN puts the filled d bands of Au too high, so any transitions from them begin too low, in a true metal by some tenths of an eV.", "The lowest plasmon is taken as the first energy at which ε₁ rises through zero with an ε₂ under 2, or under 5 if that zero is sharp. The strongest peak of energy loss can lie far higher. Over 8 eV ε₁ often grazes zero, so the plasmon can be many eV wide, and another zero could have counted. Its energy hasn't been tested against measurement."], "values": {"unscreened_plasma_energy_of_free_electrons_eV": 3.93, "least_unscreened_plasma_energy_over_polarisations_eV": 3.34, "polarisation_of_plasmon_and_onset": "along c", "lowest_plasmon_eV": 13.58, "interband_onset_eV": null, "reflectance_percent": {"450 nm": 48, "550 nm": 52, "633 nm": 59, "650 nm": 60}, "permittivity_at_633_nm": {"ε1": -6.6, "ε2": 14}, "interband_ε2": {"0.5 eV": 93, "0.75 eV": 54, "1 eV": 37, "1.25 eV": 29, "1.5 eV": 17, "2 eV": 13, "3 eV": 10, "5 eV": 6.5}, "plasmonic_quality_−ε1/ε2_at_633_nm": 0.48, "colour_CIELAB": {"L*": 78, "a*": 3, "b*": 4, "C*": 5}, "sunlight_absorbed_by_an_opaque_piece_percent": 37, "daylight_through_a_10_nm_film_percent": 33, "width_of_hyperbolic_range_eV": 0.0, "absorption_of_a_small_sphere_in_water_um2_per_um3": {"400 to 700 nm": 22, "700 to 1350 nm": 5.6}, "mean_interband_ε2_from_800_to_2500_nm": 42}, "structure": {"cell": {"a": 7.19, "c": 4.061}, "sites": [["Y", "3f", 0.3971, 0, 0], ["Ir", "1a", 0, 0, 0], ["Au", "2d", "1/3", "2/3", 0.5], ["Zn", "3g", 0.7675, 0, 0.5]], "relaxed_in": "r²SCAN", "starting_structure": "a calculated one from the Open Quantum Materials Database"}, "ground_state": {"method": "r²SCAN", "program": "dft", "energy_above_hull_meV_per_atom": 22, "magnetic_order": "none"}, "notes_on_the_results": {"notes": ["The free electrons' plasma energy is 3.93 eV (3.3 across c and 4.9 along c). The plasmon is given for light polarised along c, where the crystal conducts best. That polarisation's ε₁ first rises through zero at 3.51 eV, but with an ε₂ of 4.8 that is too damped to count as a plasmon. With such a loss a zero counts only if its width is under a fifth of its energy, and this one's width is 0.84 eV. The lowest zero that is sharp, or has little loss, is the plasmon at 13.58 eV.", "For light polarised along c, the ε₂ of the transitions between bands is already over 1 at 0.3 eV, the lowest energy that is looked at, so no onset is given. A clear window, in which it stays under 1 just above the plasmon, is looked for only where the plasmon lies under 5 eV.", "At 633 nm, depending on the polarisation, it reflects 58% across c and 62% along c, a contrast of 4 points.", "The absorption of a small sphere of it in water has no strong, clear peak between 0.5 and 5 eV, but rises to 59 μm² per μm³ by 5 eV. The sphere's plasmon needs ε₁ near −3.5 and a small ε₂.", "From 3.52 eV to 3.95 eV, ε₁ is negative for one polarisation and positive for another, and that is the widest of several such stretches. But to count as hyperbolic it has to be larger in size than ε₂ in both, and no such range is 0.05 eV wide. Within that stretch it comes nearest at 3.63 eV, where ε is −1.9 + 9.0i across c and 1.2 + 5.7i along c."]}, "run_times": {"this_property": ["r²SCAN single point with independent-particle optics (9 atoms, 396 k-points, 138 bands, k·p interpolation between the k-points): 95 s on 4 vCPUs (AMD EPYC)."]}}